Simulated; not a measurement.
{"fragment": "SiH3N(CH3)2", "formula": "SiC2H9N", "covered_by": "CH2CHCH2*, 4 in the cell, or 3.4 a nm²", "face": "CoSi(100)", "about": "Part of a network of reactions for the thermal atomic layer deposition of CoSi on itself. The slab was cut from the crystal at rev-vdW-DF2's lattice (a = 4.419 Å), and is 7.5 Å thick, with its lowest 50% of atoms held and Co and Si outermost. In rev-vdW-DF2 it had the lowest surface energy, by only 1 to 3%, of 29 endings of 6 low-index faces that aren't polar, each in its smallest cell, at chemical potentials midway between those of the film's equilibria with its two neighbouring solids. In rev-vdW-DF2's tests of this slab with Cl, CO and an adatom, a finer k-mesh than the energies' moved an energy of adsorption by up to 0.008 eV (0.5%), a wider cell (where the site was the same) by 0.005 eV (0.3%), and more held layers by 0.01 eV (0.7%), where the percentages are of those energies' mean size. The clean slab has no moment in rev-vdW-DF2, but r²SCAN+rVV10 has a magnetic state that is 20 meV an atom lower, which isn't used.", "method": "Plane-wave PAW DFT in our DFT code. rev-vdW-DF2 made the structures and vibrations, from starts that learned potentials proposed, and r²SCAN+rVV10, optB88-vdW and RPBE are single points on those structures. optB88-vdW is close kin to rev-vdW-DF2, so their agreement shows little. RPBE has no dispersion, so it binds large fragments too weakly, to the slab and to each other. A star marks what is adsorbed. Energies are electronic, with no zero-point energy unless they say so. PET-MAD ran with D3 dispersion. The slab is Co48Si48, with its lowest 48 atoms held, in a cell of 1.17 nm² by 27.5 Å, with a dipole correction. Its k-mesh is 2×2 shifted for structures and 3×3 for energies, which are extrapolated from a Gaussian smearing of 0.2 eV. Each energy had a search for lower electronic states. rev-vdW-DF2's also tested for a magnet, and the other methods have spin only where it found one. In a bond or a structure the slab's atoms are marked (s) and the layer's (l), and z is from the slab's highest atom under the layer alone. Atoms count as bonded within 1.22 times the sum of their covalent radii plus 0.1 Å, and hollows of different stacking aren't told apart. Wavenumbers are with the slab held still, so by the reduced mass the stretch of a bond to one of its atoms is too low, by up to about half where that atom is much the lighter. The layer is held still too, so the stretch of a heavy atom's bond to one of its light atoms can be several times too low. The layer's copies are spectators, and whatever the equation names is added to them. Every structure has that same count, which stay whole on the slab but are arranged anew, and its energy is taken against the layer alone, as its own search arranged it, which needn't be the lowest way. What is added can squeeze the spectators into the rest of a small cell, which can cost more than on a wide face at this coverage. Only a metal atom that is added, bare or in a complex, may bond to spectators, and not if one of its ligands is their like. Any other bond to one counts as another species, and so as another step. Whether such a layer would form, or last at a process's temperature, isn't tested here.", "the_layer_alone_in_rev-vdW-DF2": {"copies_by_their_bonds": {"C to 1 Co (×2); C to 1 Si": 4}}, "known_errors": ["Against 9 binding energies of H, O and small molecules on Ru, Rh and Ir, derived from measurements, the mean absolute error was 0.33 eV (29% of the mean size) in rev-vdW-DF2, 0.49 (43%) in r²SCAN+rVV10, 0.33 (29%) in optB88-vdW and 0.29 (25%) in RPBE. In rev-vdW-DF2, all of them were too strong. RPBE's error is mostly that of NH₃ and two alkanes, which it binds too weakly or not at all. In rev-vdW-DF2, 7 differences between them of over 0.2 eV (0.61 on average) were 25% off, and 100% had the right sign. So rev-vdW-DF2 missed our pass mark (0.2 eV and 25%, with differences under 50% off and 85% right in sign). Trends between faces are barely tested. No measured case had a halogen, a precursor or a large ligand, or was on Mo or a compound.", "That check is of clean faces. Among spectators only two values were checked, water's binding among O on Ru and CO's barrier to burning among O on Rh (with 0.44 of a layer, against the measured 0.5), and the mean absolute error was 0.18 eV (20% of the mean size) in rev-vdW-DF2, 0.33 (37%) in r²SCAN+rVV10, 0.18 (21%) in optB88-vdW and 0.27 (30%) in RPBE. These are too few for a pass.", "A lower arrangement may exist. A fragment that is no step's reactant has seldom had such a start.", "Of 161 random states and tops on covered faces, a search twice as long from another seed found one lower by over 0.1 eV for 29 (18%), by 1.12 eV at most, and only a higher one for 25. It found one for 1 of the 2 that had none.", "In 14 random cases with no spin in the narrower cells, VASP's r²SCAN+rVV10 gave the saddles' heights over their two ends within 0.008 eV of this program's on average (1.0% of their mean size), and 0.04 eV at worst."], "search": "The learned potential PET-MAD relaxed 56 starts, and then 32 changes to the lowest. The starts brought the free molecule down onto the layer or into a hole in it, or took its poses from the clean face, so a lower form may lie behind a barrier. Some were set aside, as it broke up (8 starts). Another learned potential relaxed the lowest again. DFT relaxed 5 of the proposed structures.", "reaction": "SiH3N(CH3)2(g) → SiH3N(CH3)2*", "its_energy_eV": {"covered": {"rev-vdW-DF2": -0.84, "r²SCAN+rVV10": -1.12, "optB88-vdW": -0.81, "RPBE": 0.96, "range": "2.08 eV, 223% of their mean size (0.31 eV without RPBE)", "signs": "differ, but only by RPBE's"}, "clean": {"rev-vdW-DF2": -2.05, "r²SCAN+rVV10": -2.34, "optB88-vdW": -1.97, "RPBE": -0.81}}, "rise_from_the_clean_face_eV": {"rev-vdW-DF2": 1.21, "r²SCAN+rVV10": 1.23, "optB88-vdW": 1.16, "RPBE": 1.77, "range": "0.61 eV, 45% of their mean size (0.07 eV without RPBE)", "signs": "agree"}, "entrance": "PET-MAD pressed the molecule through the layer onto the slab and lifted it off in several ways, and DFT relaxed only the highest point of the lowest one or two, with the height of its centre held and springs that keep its bonds from stretching far, which can raise it. A point whose layer then moved by over 0.8 Å is passed over, so the easiest way in may be lower. It lay 4.8 Å from the slab, and at -0.35 eV against the free molecule in rev-vdW-DF2. So no clear barrier over the gas was seen, but the potential may hide one further in.", "in_rev-vdW-DF2": {"bonded": "Si to 1 Co and 1 Si; H to 1 Co", "bonded_on_the_clean_face": "N to 1 Si; Si to 1 Co and 1 Si; H to 1 Co", "bonds_to_the_slab_Å": {"Si10–Co(s)": [2.31], "Si10–Si(s)": [2.82], "H11–Co(s)": [1.49]}, "own_bonds_Å": {"C1–N5": 1.45, "N5–C6": 1.47, "N5–Si10": 1.8, "Si10–H11": 1.9, "Si10–H12": 1.5, "Si10–H13": 1.5}, "bader_charge_e": -0.1, "bader_charges_e": {"C1": 0.33, "N5": -1.37, "C6": 0.32, "Si10": 2.2}, "work_function_eV": {"the_layer_alone": 4.07, "with_it": 4.07}, "wavenumbers_cm-1": "76 107 125 135 161 196 245 269 281 326 408 439 480 611 696 844 882 914 949 1041 1070 1113 1139 1214 1367 1387 1404 1432 1434 1456 1980 2081 2126 2717 2839 2851 2932 2987 3027", "to_the_nearest_spectators_Å": ["H13–H(l) 1.97", "H12–H(l) 1.97", "H2–H(l) 2.30"], "structure_Å": "C1 0.00 0.00 2.73; H2 0.51 0.14 1.74; H3 0.09 -1.06 3.00; H4 0.56 0.60 3.47; N5 -1.40 0.37 2.64; C6 -2.08 -0.05 3.87; H7 -3.16 0.17 3.82; H8 -1.68 0.47 4.77; H9 -1.95 -1.13 4.02; Si10 -1.80 2.04 2.09; H11 -2.29 3.57 1.08; H12 -2.99 2.28 2.96; H13 -0.69 2.85 2.70; Si(s) -1.35 0.53 -0.25; Co(s) -2.21 2.66 -0.10; H(l) -0.15 4.62 2.02; H(l) -4.10 3.83 2.46; H(l) 1.54 2.18 2.00"}, "doubts": ["Some of these results are doubtful; see the notes after them."], "notes_on_the_results": {"doubts": ["In rev-vdW-DF2 1 of 5 starts of SiH3N(CH3)2* didn't stay as they were. The lowest of those became SiH2N(CH3)2* + H*, 0.41 eV above the given state, which may be short-lived.", "On PET-MAD 8 of 56 starts of SiH3N(CH3)2* broke up, so it may split where it reaches the slab, as most of those starts put it in a ready hole in the layer. Its state is only the lowest that stayed whole.", "In rev-vdW-DF2 2 of 5 starts of SiH3N(CH3)2* on the clean face didn't stay as they were. The lowest of those became SiH2N(CH3)2* + H*, 0.10 eV below the given state, which may be short-lived.", "On PET-MAD 37 of 112 starts of SiH3N(CH3)2* on the clean face broke up, so it may split as it lands. Its state is only the lowest that stayed whole."]}, "run_times": ["a search for a fragment's layers with the learned potential PET-MAD (176 atoms): 5,891 s on 16 vCPUs (AMD EPYC).", "anneals by molecular dynamics, and relaxations with a learned potential, and not DFT (128 atoms): 136 s on one shared H100.", "relaxations with a learned potential, and not DFT, 2 runs (128 to 141 atoms): 1 to 2 s each on one shared H100.", "rev-vdW-DF2 relaxation of a slab in our DFT code, 9 runs (128 to 141 atoms): 134 to 807 s each on 16 vCPUs (AMD EPYC, Intel Xeon).", "rev-vdW-DF2 single point on a slab in our DFT code, with a search for lower electronic states, 4 runs (128 to 141 atoms): 39 to 891 s each on 16 vCPUs (AMD EPYC).", "a search for a fragment's poses with the learned potential PET-MAD (109 atoms): 1,378 s on 16 vCPUs (AMD EPYC).", "a search for a fragment's poses among spectators with the learned potential PET-MAD (141 atoms): 1,311 s on 16 vCPUs (Intel Xeon).", "r²SCAN+rVV10 single point on a slab in our DFT code, with a search for lower electronic states, 3 runs (128 to 141 atoms): 236 to 501 s each on 16 vCPUs (AMD EPYC, Intel Xeon).", "optB88-vdW single point on a slab in our DFT code, with a search for lower electronic states, 3 runs (128 to 141 atoms): 69 to 141 s each on 16 vCPUs (AMD EPYC, Intel Xeon).", "RPBE single point on a slab in our DFT code, with a search for lower electronic states, 3 runs (128 to 141 atoms): 76 to 88 s each on 16 vCPUs (AMD EPYC, Intel Xeon).", "rev-vdW-DF2 force constants of an adsorbate by finite differences in our DFT code, 3 runs (141 atoms): 847 to 1,691 s each on 16 vCPUs (Intel Xeon).", "rev-vdW-DF2 relaxation with a molecule's height held in our DFT code, with the learned potential PET-MAD choosing the steps, 2 runs (141 atoms): 91 to 153 s each on 16 vCPUs (AMD EPYC)."]}